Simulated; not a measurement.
{"formula": "CrV2Se6", "space_group": "C2/m", "property": "magnetic moments under pressure", "method": {"name": "r²SCAN+rVV10, from cells of slightly less and more volume with the shape and atoms relaxed, at 0 K", "program": "dft", "known_error": "In our tests of r²SCAN on three strongly magnetic metals, the net moment's fall with pressure was within 12% of the measured one in two of them, but three times too small in YFe₂, and in 29 crystals whose d ln m/d ln V was 1 or more, another meta-GGA found no magnetic order in half, and typically differed by a factor of two in the rest."}, "notes": ["Its molecules, chains or layers are only weakly bound to one another, so the modulus, and any slope per GPa, is rough.", "The remaining notes are on the crystal's structure and ground state.", "Without a U, r²SCAN+rVV10 can turn an insulating sulfide or selenide with moments into a metal, as r²SCAN did GaV₄S₈ in our tests, though most such metals had no gap in HSE06 either.", "r²SCAN+rVV10 can give a metal moments that are too large, or that the real one lacks, and can choose the wrong order."], "caution": "The crystal's structure or ground state is in some doubt; see the notes after the results.", "structure": {"cell": {"a": 15.933, "b": 3.394, "c": 7.423, "beta": 111}, "sites": [["Cr", "2a", 0, 0, 0], ["V", "4i", 0.33, 0, 0.6608], ["Se", "4i", 0.166, 0, 0.09], ["Se", "4i", 0.1655, 0, 0.5808], ["Se", "4i", 0.498, 0, 0.7548]], "relaxed_in": "r²SCAN+rVV10", "starting_structure": "a calculated one from the Alexandria database"}, "values": {"log_moment_slope_with_log_volume": 0.33, "hydrostatic_bulk_modulus_GPa": 32.9}, "ground_state": {"method": "r²SCAN+rVV10", "program": "dft", "energy_above_hull_meV_per_atom": 35, "magnetic_order": "antiferromagnetic", "kind_of_order_is_decided_in_this_method": false}, "notes_on_the_results": {"notes": ["With 2% less and more volume (steps of 0.02 in ln V), and the shape and atoms relaxed, in the same magnetic order, the pressure changes by +0.72 and −0.59 GPa, which is a bulk modulus of 32.9 GPa. Each 1% of volume changes a by 0.49%, b by 0.15% and c by 0.54%, and the angles too.", "The integral of the spin density's size, which is 0.68 μB per atom, changes by −0.71% when squeezed and by +0.61% when stretched, so d ln m/d ln V is 0.33.", "The remaining notes are on the crystal's structure and ground state.", "The magnetic order is undecided, since the lowest states are too close to rank with confidence.", "Against the structure on which the magnetic orders were first compared, the lowest one's relaxation strains the crystal by up to 2.9% and shifts atoms by up to 0.05 Å."]}, "run_times": {"this_property": ["r²SCAN+rVV10 relaxation in a fixed cell, 9 runs (18 atoms, 300 k-points, spin-polarised): from 64 s (3 steps) to 3.4 min (4 steps) on 16 vCPUs, summing to 20 min."]}}